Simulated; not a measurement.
{"material": "amorphous Nb₃₄Zr₃₀Y₂₀Sc₁₆ oxide", "nominal_atomic_percent": {"Nb": 11.37, "O": 66.56, "Sc": 5.35, "Y": 6.69, "Zr": 10.03}, "how_its_cells_were_made": "The learned potential PET-MAD-S 1.6 cooled 6 melts of about 100 atoms (starting temperature 3700 to 4300 K) at 86 to 240 K/ps, with its pressure corrected to DFT's, to 45% of their starting temperature, and then to 300 K in a few ps. VASP, in r²SCAN+rVV10 without spin, then relaxed each glass's atoms and volume at 0 K. Springs kept the hot anions from pairing. So fast a quench leaves more disorder than a real glass has, and the composition may really crystallise or unmix.", "cells": 6, "density": {"method": "The volume that VASP's r²SCAN+rVV10 gave after the learned potential's quench.", "known_error": "It was 4% from the measured density (root mean square) in 45 oxide glasses and dense films.", "g_per_cm3": 5.01}, "thermal_conductivity": {"method": "Calculated by the harmonic theory of Allen and Feldman, in r²SCAN+rVV10 without spin, by our plane-wave PAW DFT code. That relaxed each cell's atoms again at its volume, to 0.003 eV/Å, and found its force constants by perturbation theory, at 500 eV and Γ. They were interpolated to 4×4×4 wavevectors, with the long-ranged forces of the Born charges. A mode's diffusivity sums its couplings to the others by the heat flux, and we gave that sum's delta function a Gaussian's standard deviation of 1.1 to 1.2 meV, which is four spacings of the lower half of the modes. The modes have Bose–Einstein statistics, and the structure is frozen at every temperature. Anharmonicity, the long free paths of sound waves, any electrons' heat and a film's interfaces are left out.", "known_error": "It usually reads low, and it failed its check on films. For about 55 bulk oxide glasses at room temperature, it gave a median 0.8 of the measured value, and 0.65 to 1.1 for eight in ten. About a quarter of those were measured as diffusivities, which we multiplied by our own heat capacities. For 19 oxide and nitride films the median was 0.8 too, but that range was 0.5 to 1.6, and it predicted the changes between one laboratory's films no better than assuming none. In–Zn and In–Ga–Zn oxides read 0.45 to 0.75, and no oxide of Hf or Zr could be checked. Other temperatures are nearly unchecked, and the cold values can be much lower still, as Si₃N₄'s was at 100 K.", "numerical_tests": "In tests on three to fourteen oxide cells each, other k-points, a higher cutoff or HSE06 moved the value at 300 K by under 2%. Twice the atoms moved Al₂O₃'s by 2%, and SiO₂'s by −1 ± 8%. VASP's force constants, with our own sum, agreed within 3% in two cells.", "cautions": ["Some of these results are doubtful; see the notes after them."], "at_300_k_w_per_m_k": 0.964, "its_standard_error_over_the_cells": 0.02, "by_cell_at_300_k_w_per_m_k": {"1": 0.988, "2": 1.07, "3": 0.932, "4": 0.914, "5": 0.924, "6": 0.958}, "thermal_diffusivity_at_300_k_mm2_per_s": 0.395, "by_temperature_w_per_m_k": {"100 K": 0.473, "150 K": 0.664, "200 K": 0.8, "250 K": 0.896, "300 K": 0.964, "400 K": 1.05, "500 K": 1.09, "600 K": 1.12}, "notes_on_the_results": {"cautions": ["In cells 1 and 2, some interpolated modes away from Γ are imaginary, and are left out.", "In cell 2, halving or doubling the Gaussian changes the value at 100 K by 13%."]}}, "minimum_thermal_conductivity": {"method": "Cahill and Pohl's formula, for comparison, with the speeds of sound from Voigt's averages of VASP's r²SCAN+rVV10 elastic constants. For those a learned potential proposed how the ions follow a strain.", "known_error": "For about 75 oxides and nitrides, the value at 300 K was a median 1.0 times the measured one, and 0.7 to 1.6 for eight in ten. Such cells' Young's moduli average about a fifth under the measured ones, so the speeds are probably a tenth low.", "longitudinal_and_transverse_speeds_km_per_s": [5.48, 2.82], "at_300_k_w_per_m_k": 0.99, "at_high_temperature_w_per_m_k": 1.1}, "thermodynamics": {"method": "Our harmonic sums over the same r²SCAN+rVV10 modes of our DFT code, at constant volume.", "known_error": "They weren't checked against measurements. They leave out anharmonicity, expansion, the glass transition and the configurational entropy.", "heat_capacity_j_per_g_k": {"100 K": 0.192, "150 K": 0.299, "200 K": 0.382, "250 K": 0.443, "300 K": 0.487, "400 K": 0.543, "500 K": 0.575, "600 K": 0.594}, "vibrational_entropy_at_300_k_j_per_k_and_mole_of_atoms": 19.2, "zero_point_energy_mev_per_atom": 68.7}, "vibrations": {"method": "Our sums over the same harmonic r²SCAN+rVV10 modes and Allen–Feldman diffusivities of our DFT code, with the cells pooled. A participation ratio is 1 where all atoms share a mode's energy equally.", "known_error": "They weren't checked against measurements. In four cells of various glasses, VASP's wavenumbers agreed within about 5 cm⁻¹ (root mean square). So small a cell describes the lowest band poorly, and overstates a localised mode's participation ratio.", "columns": ["per cent of the modes", "their mean diffusivity in mm²/s", "per cent of the conductivity at 300 K", "their mean participation ratio at Γ", "per cent of the infrared intensity at Γ, by the Born charges of every cell"], "by_wavenumber_per_cm": {"0 to 50": [1.3, 1.17, 5.3, 0.21, 0.2], "50 to 100": [5.7, 0.636, 11.9, 0.3, 0.9], "100 to 150": [8.8, 0.506, 14.5, 0.34, 2.1], "150 to 200": [9.5, 0.45, 13.5, 0.39, 4.3], "200 to 250": [9.1, 0.391, 10.8, 0.43, 6.5], "250 to 300": [9.0, 0.353, 9.2, 0.44, 9.2], "300 to 350": [8.5, 0.329, 7.7, 0.44, 11.5], "350 to 400": [7.9, 0.31, 6.3, 0.4, 10.9], "400 to 450": [7.2, 0.286, 5.0, 0.38, 11.3], "450 to 500": [6.6, 0.278, 4.1, 0.33, 10.0], "500 to 550": [5.7, 0.274, 3.2, 0.28, 8.3], "550 to 600": [4.6, 0.302, 2.5, 0.28, 7.6], "600 to 650": [4.3, 0.313, 2.2, 0.28, 6.5], "650 to 700": [3.2, 0.321, 1.5, 0.28, 3.6], "700 to 750": [2.9, 0.307, 1.2, 0.25, 2.4], "750 to 800": [2.6, 0.269, 0.8, 0.18, 2.1], "800 to 850": [2.0, 0.155, 0.3, 0.11, 1.4], "850 to 900": [1.0, 0.099, 0.1, 0.06, 1.0], "900 to 950": [0.2, 0.022, 0.0, 0.03, 0.2], "950 to 1000": [0.1, 0.033, 0.0, null, 0.0]}}, "dielectric_response": {"method": "Perturbation theory in r²SCAN+rVV10 by our DFT code, on a shifted 2×2×2 mesh, with the ions' part from the harmonic modes at Γ. One soft mode can dominate that part in a cell, so these are medians over every cell.", "known_error": "These weren't themselves checked against measurements. In 356 oxide cells both constants were a median 2% above those of a method in VASP, whose static constant erred by about 25% against measured oxides. That one was 1.6 to 1.8 times too high for five of nine films with much La or Zr, and only 0.4 to 0.6 of the four highest measured constants, those of Nb₂O₅, SrTa₂O₆, LaLuO₃ and a bismuth borate.", "electronic_dielectric_constant": 4.59, "static_dielectric_constant": 23.0, "mean_born_charges_e": {"Nb": 5.68, "O": -2.47, "Sc": 3.83, "Y": 4.13, "Zr": 5.16}}, "notes_on_the_results": {"remarks": ["1 of the 6 melts showed Bragg peaks at first, and ended amorphous only when cooled again, faster."]}, "run_times": ["r²SCAN+rVV10 relaxation, perturbation theory with a field and Allen–Feldman sums in our DFT code, 6 runs (96 to 102 atoms): 417 to 634 s each on 16 vCPUs (AMD EPYC)."]}